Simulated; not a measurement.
{"formula": "La6AgTe8", "space_group": "R-3", "property": "band gap", "method": {"name": "HSE06, without phonons or spin–orbit coupling", "program": "dft", "known_error": "In our tests HSE06 left no gap in two magnets that are measured to have one of about 1 eV or more."}, "notes": ["The calculation keeps the crystal's symmetry, so it could miss a gap that needs orbitals or charges to order, or atoms to pair."], "caution": "Some of these results are doubtful; see the notes after them.", "values": {"band_gap_eV": 0.0}, "structure": {"cell": {"a": 9.496, "c": 19.273}, "sites": [["Ag", "3a", 0, 0, 0], ["La", "18f", 0.004, 0.3816, 0.9229], ["Te", "6c", 0, 0, 0.3328], ["Te", "18f", 0.0062, 0.2726, 0.0905]], "relaxed_in": "r²SCAN+rVV10", "starting_structure": "a calculated one from the Alexandria database"}, "ground_state": {"method": "r²SCAN+rVV10", "program": "dft", "energy_above_hull_meV_per_atom": 119, "band_gap_eV": 0.0, "band_gap_with_spin_orbit_eV": 0.0, "magnetic_order": "ferromagnetic", "kind_of_order_is_decided_in_this_method": false}, "notes_on_the_results": {"notes": ["Neither spin has a gap at the Fermi level in HSE06.", "HSE06's run for the gap ends with other moments than the ground state's: the net moment per formula unit goes from 0.70 to 1.25 μB.", "The remaining notes are on the crystal's structure and ground state.", "The magnetic order is undecided, since the lowest states are too close to rank with confidence. DFT often gives a metal weak moments that the real one lacks, so this one's may not be real."]}, "run_times": {"this_property": ["HSE06 single point with band energies (15 atoms, 50 k-points, bands at 7 k-points, spin-polarised): 3.2 min on 32 vCPUs (Intel Xeon).", "PBEsol+U single point (15 atoms, 9 k-points, spin-polarised): 16 s on 4 vCPUs (Intel Xeon).", "HSE06 single point (15 atoms, 50 k-points, spin-polarised): 72 s on 32 vCPUs (Intel Xeon).", "Together these used 2.3 vCPU-hours."]}}